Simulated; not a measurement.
{"formula": "Ti2NbP2", "space_group": "P4/mbm", "property": "electric field gradients and quadrupole couplings", "method": {"name": "r²SCAN", "program": "dft", "known_error": "In our tests on 74 crystals, 83 quadrupole couplings of various elements lay typically 10% from the measured ones, and within 25% four times in five, though small ones can be far off."}, "notes": ["The gradients are for atoms at rest. Vzz is the tensor's principal value of largest size. A coupling is the size of eQVzz/h, for the isotope's tabulated quadrupole moment Q (Stone, IAEA, INDC(NDS)-0833, 2021)."], "caution": "Some of these results are doubtful; see the notes after them.", "values": {"sites": {"Ti": {"Vzz_1e21_V_per_m2": 2.39, "asymmetry": 0.21, "isotope": "49Ti", "quadrupole_coupling_size_MHz": 14.3, "highest_NQR_line_MHz": 3.04}, "Nb": {"Vzz_1e21_V_per_m2": -4.24, "asymmetry": 0.0, "Vzz_axis": "along c", "isotope": "93Nb", "quadrupole_coupling_size_MHz": 32.8, "highest_NQR_line_MHz": 5.47}, "P": {"Vzz_1e21_V_per_m2": 4.02, "asymmetry": 0.42}}}, "structure": {"cell": {"a": 6.582, "c": 3.399}, "sites": [["Ti", "4g", 0.1579, 0.6579, 0], ["Nb", "2b", 0, 0, 0.5], ["P", "4h", 0.3606, 0.8606, 0.5]], "relaxed_in": "r²SCAN", "starting_structure": "a calculated one from the Alexandria database"}, "ground_state": {"method": "r²SCAN", "program": "dft", "energy_above_hull_meV_per_atom": 74, "magnetic_order": "none"}, "notes_on_the_results": {"notes": ["By Löwdin's projections, Nb's d orbitals hold 4.52 electrons, and dxy + dx²−y² − (dxz + dyz)/2 − dz² is −0.10, with z along the axis of Vzz. These counts move charge from anions to cations, so they compare only between sites with like neighbours, and to about 0.03 electron. A positive imbalance makes Vzz more positive, but uneven p orbitals, which aren't counted, often outweigh it.", "At Ti and P, a coarser mesh of k-points may change the gradient by up to a quarter, or by 0.04 × 10²¹ V/m² where it is small."]}, "run_times": {"this_property": ["r²SCAN single point with electric field gradients (10 atoms, 2,592 k-points): 13 s on 16 vCPUs (AMD EPYC).", "r²SCAN single point with electric field gradients (10 atoms, 1,274 k-points): 23 s on 4 vCPUs (AMD EPYC).", "r²SCAN single point (10 atoms, 576 k-points): 18 s on 4 vCPUs (AMD EPYC).", "Together these used 6.2 vCPU-minutes."]}}